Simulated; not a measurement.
{"formula": "BaBi(PO4)2", "space_group": "P-3", "property": "electric field gradients and quadrupole couplings", "method": {"name": "r²SCAN", "program": "dft", "known_error": "In our tests on 74 crystals, none a known magnet or with a U, 83 quadrupole couplings lay typically 10% from the measured ones, but small ones can be far off, and in four salts with nearly degenerate d orbitals Fe's Mössbauer splittings were mostly 1.6 to 3 times too large."}, "notes": ["The gradients are for atoms at rest. Vzz is the tensor's principal value of largest size. A coupling is the size of eQVzz/h, for the isotope's tabulated quadrupole moment Q (Stone, IAEA, INDC(NDS)-0833, 2021, and for Bi arXiv:2503.19488). A site's number counts its element's sites in the structure's order. The gradients are calculated with harder PAW data than usual, which can change the gradients at elements other than Bi by about a tenth.", "Spin–orbit coupling is left out, which can move the gradients at and beside Bi. In our tests it moved some heavy elements' by next to nothing, and Bi's in Bi₂Se₃ by over half.", "The gradients are those of the magnetic state, whose order, uneven filling of the orbitals or slight distortion can give a site a gradient or an asymmetry that the structure's symmetry forbids. Where it makes a site's atoms differ, the largest is given. An NQR line leaves out the hyperfine field of that order, which would split it.", "The remaining notes are on the crystal's structure and ground state.", "r²SCAN can choose the wrong magnetic order, or give one to a crystal that really has none."], "caution": "The crystal's structure or ground state is in some doubt; see the notes after the results.", "values": {"sites": {"Ba": {"Vzz_1e21_V_per_m2": 6.44, "asymmetry": 0.0, "isotope": "137Ba", "quadrupole_coupling_size_MHz": 36.7, "highest_NQR_line_MHz": 18.4}, "Bi": {"Vzz_1e21_V_per_m2": -10.3, "asymmetry": 0.0, "Vzz_axis": "along c", "isotope": "209Bi", "quadrupole_coupling_size_MHz": 105, "highest_NQR_line_MHz": 17.4}, "P": {"Vzz_1e21_V_per_m2": -2.13, "asymmetry": 0.0}, "O1": {"Vzz_1e21_V_per_m2": 6.7, "asymmetry": 0.0, "isotope": "17O", "quadrupole_coupling_size_MHz": 4.15, "highest_NQR_line_MHz": 1.25}, "O2": {"Vzz_1e21_V_per_m2": 9.21, "asymmetry": 0.52, "isotope": "17O", "quadrupole_coupling_size_MHz": 5.7, "highest_NQR_line_MHz": 1.63}}}, "structure": {"cell": {"a": 5.018, "c": 8.074}, "sites": [["Ba", "1a", 0, 0, 0], ["Bi", "1b", 0, 0, 0.5], ["P", "2d", "1/3", "2/3", 0.2559], ["O", "2d", "1/3", "2/3", 0.0682], ["O", "6g", 0.056, 0.3611, 0.3176]], "relaxed_in": "r²SCAN", "starting_structure": "a calculated one from the Alexandria database"}, "ground_state": {"method": "r²SCAN", "program": "dft", "energy_above_hull_meV_per_atom": 92, "magnetic_order": "ferromagnetic", "kind_of_order_is_decided_in_this_method": false}, "notes_on_the_results": {"notes": ["By Löwdin's projections, Bi's p orbital along the axis of Vzz holds 0.50 electrons, and the two across it 0.47 each on average. These counts move charge from anions to cations, so they compare only between sites with like neighbours, and to about 0.03 electron. In our tests an imbalance of under 0.2 electron followed the gradient poorly.", "The remaining notes are on the crystal's structure and ground state.", "The magnetic order is undecided, since a rougher run with opposed spins, which are slight within the atomic spheres, ended near or below parallel spins and wasn't followed up.", "In r²SCAN, a gap as narrow as this crystal's is often half the real one, or less.", "By the formula's charges, its Bi has a partly filled s shell, so in the real crystal those ions may split into two valences, and have no moments. In our tests the lowest forms of BaBiO₃, SrBiO₃ and BiO₂ had two Bi sites and no moments."]}, "run_times": {"this_property": ["r²SCAN single point with electric field gradients (12 atoms, 288 k-points, spin-polarised, 800 eV cutoff): 26 s on 16 vCPUs (AMD EPYC).", "r²SCAN single point (12 atoms, 288 k-points, spin-polarised): 18 s on 16 vCPUs (AMD EPYC).", "Together these used 12 vCPU-minutes."]}}